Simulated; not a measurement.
{"formula": "LiMg4PdAu2", "space_group": "R-3m", "property": "relaxed structure and formation energy", "method": {"name": "r²SCAN", "program": "our DFT code", "known_error": "On alloys and other crystals with few anions or none in our tests, it missed measured formation enthalpies by 0.05 eV per atom and volumes by 1.5% on average. Its competing phases and elements may have used any of our builds. Put on one zero, their energies agreed within 0.13 meV per atom in nine of ten, but about one magnetic run in fifty ended in another state."}, "notes": ["A learned potential took the relaxation's first steps, and DFT finished it. No distortion of lower symmetry was looked for, except any that an order of spins or orbitals brings, so the crystal may be unstable against one.", "The values with spin–orbit coupling rest on a further run, with no atom moved. All the others leave it out. In our tests on six compounds, our DFT code and VASP differed by 0.01 eV per atom on average in the coupling's effect on the formation energy.", "The hull is built from a list of measured and predicted phases of these elements, in the same method. Most of those were relaxed by a learned potential and then loosely by DFT, which in a few left the potential's cell as it was.", "In our tests the cohesive energies of 22 transition metals missed by 0.4 eV per atom on average, and a compound carries its elements' errors in proportion.", "The states at the Fermi level are averaged over about 0.1 eV.", "A label such as Mg1 counts that element's sites, in the structure's order.", "Our list of phases has no other structure of this formula, so none was compared."], "structure": {"cell": {"a": 4.577, "c": 22.451}, "sites": [["Li", "3a", 0, 0, 0], ["Mg", "6c", 0, 0, 0.1291], ["Mg", "6c", 0, 0, 0.3786], ["Pd", "3b", 0, 0, 0.5], ["Au", "6c", 0, 0, 0.2537]], "relaxed_in": "r²SCAN", "before_relaxation": {"source": "a calculated one from the Alexandria database", "space_group": "R-3m", "cell": {"a": 4.616, "c": 22.635}, "sites": [["Li", "3a", 0, 0, 0], ["Mg", "6c", 0, 0, 0.1297], ["Mg", "6c", 0, 0, 0.3785], ["Pd", "3b", 0, 0, 0.5], ["Au", "6c", 0, 0, 0.2543]]}}, "values": {"formation_energy_eV_per_atom": -0.591, "energy_above_hull_meV_per_atom": 0, "cohesive_energy_eV_per_atom": 3.01, "band_gap_eV": 0.0, "states_at_fermi_level_per_eV_per_atom": 0.28, "unenhanced_sommerfeld_coefficient_mJ_per_K2_per_mol_of_atoms": 0.67, "density_g_per_cm3": 7.39, "volume_Å3_per_atom": 16.97, "magnetic_order": "none", "formation_energy_with_spin_orbit_eV_per_atom": -0.603, "band_gap_with_spin_orbit_eV": 0.0, "states_at_fermi_level_with_spin_orbit_per_eV_per_atom": 0.29, "dimensions_of_bonding": 3, "is_polar": false, "nearest_neighbours_Å": {"Mg–Pd": 2.73, "Mg–Au": 2.75, "Li–Mg": 2.83}, "neighbours": {"Li": "8 Mg (6 at 2.83 and 2 at 2.90 Å) and 6 Au at 3.19 Å", "Mg1": "3 Pd at 2.77 Å, 4 Au (1 at 2.80 and 3 at 2.87 Å), 1 Li at 2.90 Å and 6 Mg (3 at 3.13 and 3 at 3.25 Å)", "Mg2": "1 Pd at 2.73 Å, 4 Au (3 at 2.75 and 1 at 2.80 Å), 3 Li at 2.83 Å and 6 Mg (3 at 3.25 and 3 at 3.33 Å)", "Pd": "8 Mg (2 at 2.73 and 6 at 2.77 Å) [cube]", "Au": "8 Mg (3 at 2.75, 2 at 2.80 and 3 at 2.87 Å) and 3 Li at 3.19 Å"}, "shortest_distances_of_other_pairs_Å": {"Pd–Au": 3.29}, "lowest_mixture_of_other_formulas": [{"formula": "LiMg3Au2", "space_group": "P-3m1", "share_of_atoms": 0.75, "formation_energy_eV_per_atom": -0.534, "structure_is_by_analogy": true}, {"formula": "MgPd", "space_group": "Pm-3m", "share_of_atoms": 0.25, "formation_energy_eV_per_atom": -0.717, "structure_is_from": "the Materials Project"}], "energy_above_that_mixture_meV_per_atom": -11}, "notes_on_the_results": {"notes": ["The formation energy is relative to bcc Li, hcp Mg, fcc Pd (ferromagnetic in r²SCAN, unlike the real metal; the moments lower that metal by about 10 meV per Pd atom) and fcc Au.", "The relaxed crystal is itself among the listed phases, one from Alexandria.", "No lower state came from starting with parallel spins."]}, "run_times": {"relaxation_and_ground_state": ["The learned potential PET-MAD, first guess at the structure, which DFT may not use (8 atoms): 12 s on 4 vCPUs (AMD EPYC).", "Our DFT code, r²SCAN single point, 5 runs (8 atoms): from 8 s (64 k-points, spin-polarised) to 20 s (864 k-points) on 4 vCPUs (Intel Xeon), summing to 65 s.", "Our DFT code, r²SCAN relaxation (8 atoms, 256 k-points, 4 steps): 16 s on 4 vCPUs (Intel Xeon).", "Our DFT code, r²SCAN single point with band energies (8 atoms, 392 k-points, bands at 154 k-points): 23 s on 4 vCPUs (Intel Xeon).", "Our DFT code, r²SCAN single point with density of states (8 atoms, 196 k-points, 1,568-point k-mesh for the density of states): 15 s on 4 vCPUs (Intel Xeon).", "Our DFT code, r²SCAN+SOC single point with density of states (8 atoms, 196 k-points, 1,568-point k-mesh for the density of states): 12 s on 16 vCPUs (Intel Xeon).", "Together these used 12 vCPU-minutes."]}}